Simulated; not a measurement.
{"formula": "NaTl2PaTe4", "space_group": "P2/m", "property": "band gap", "method": {"name": "HSE06, without phonons or spin–orbit coupling, but for the values that name the coupling", "program": "dft", "known_error": "In our three tests on gaps that end in an empty f level, HSE06 without spin–orbit coupling lay 0 to 1.1 eV above the measured optical gap."}, "notes": ["HSE06's band edges were sought on its k-mesh, at points where the ground state's bands lie at or near their edges, and where its own levels pointed to a narrower gap. So a place that symmetry doesn't fix is usually taken from those bands, and is only rough.", "The change that spin–orbit coupling makes to the gap is from HSE06 made self-consistent with it.", "Coordinates of k are in the reciprocal axes of the conventional cell.", "The remaining notes are on the crystal's structure and ground state.", "Few compounds of Pa have been made, so a missing competing phase is likelier than usual.", "The ground state's two gaps alone don't show whether spin–orbit coupling has inverted the bands."], "values": {"band_gap_eV": 0.98, "gap_type": "indirect", "valence_top_at": "zone-boundary point k = (0, 0, 0.5)", "conduction_bottom_at": "near k = (0.5, 0.4, −0.5)", "least_direct_gap_eV": 1.36, "least_direct_gap_at": "zone-boundary point k = (0, 0, 0.5)", "band_gap_with_spin_orbit_eV": 0.75, "least_direct_gap_with_spin_orbit_eV": 1.24}, "structure": {"cell": {"a": 7.651, "b": 4.493, "c": 8.37, "beta": 107.26}, "sites": [["Na", "1a", 0, 0, 0], ["Tl", "1f", 0, 0.5, 0.5], ["Tl", "1g", 0.5, 0, 0.5], ["Pa", "1e", 0.5, 0.5, 0], ["Te", "2m", 0.2753, 0, 0.7855], ["Te", "2n", 0.2631, 0.5, 0.2181]], "relaxed_in": "r²SCAN+rVV10", "starting_structure": "a calculated one from the Alexandria database"}, "ground_state": {"method": "r²SCAN+rVV10", "program": "dft", "energy_above_hull_meV_per_atom": 8, "band_gap_eV": 0.44, "band_gap_with_spin_orbit_eV": 0.23, "magnetic_order": "none"}, "run_times": {"this_property": ["HSE06 single point with band energies, 3 runs (8 atoms): from 85 s (18 k-points, bands at 9 k-points) to 3.2 min (54 k-points, bands at 9 k-points) on 16 vCPUs (Intel Xeon), summing to 7.4 min.", "HSE06 single point, 3 runs (8 atoms): from 34 s (18 k-points) to 97 s (54 k-points) on 16 vCPUs (Intel Xeon), summing to 3.2 min.", "HSE06+SOC single point with band energies, 2 runs (8 atoms, 45 k-points): 4.1 min (bands at 1 k-point) and 4.7 min (bands at 3 k-points) on 32 vCPUs (AMD EPYC).", "Together these used 7.5 vCPU-hours."]}}